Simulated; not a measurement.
{"formula": "V2NiRh5", "space_group": "I4/mmm", "property": "Bader charges", "method": {"name": "r²SCAN, with Bader's analysis of the density", "program": "our DFT code", "known_error": "In our tests on over 100 crystals, our DFT code's and VASP's mean charges of an element differed by 0.01 e in the median, and by about 0.3 e at most, in perchlorates, where our DFT code's match a calculation with all the electrons."}, "notes": ["Sites are numbered by element in the order of the structure's list, and are given only where an element's atoms differ by 0.05 e or more.", "A Bader charge is not an oxidation state: in a salt it's usually smaller, and in an alloy it also counts how the atoms share the space.", "Our own script averages the atoms' charges, and gives any maximum of the density on a bond between two like atoms of a non-metal or metalloid to those atoms.", "Electrons between the atoms, as in an electride, count as an atom's unless the density has a maximum there.", "The remaining notes are on the crystal's structure and ground state.", "r²SCAN can give a metal moments that are too large, or that the real one lacks, and can choose the wrong order."], "structure": {"cell": {"a": 5.338, "c": 7.356}, "sites": [["V", "4c", 0, 0.5, 0], ["Ni", "2a", 0, 0, 0], ["Rh", "2b", 0, 0, 0.5], ["Rh", "8f", 0.25, 0.25, 0.25]], "relaxed_in": "r²SCAN", "starting_structure": "a calculated one from the Alexandria database"}, "values": {"mean_charges_e": {"V": 1.27, "Ni": -0.09, "Rh": -0.49}, "charges_of_unlike_sites_e": {"Rh1": -0.44, "Rh2": -0.51}, "mean_basin_volumes_Å3": {"V": 9.2, "Ni": 11.4, "Rh": 15.0}}, "ground_state": {"method": "r²SCAN", "program": "our DFT code", "energy_above_hull_meV_per_atom": 26, "magnetic_order": "ferromagnetic"}, "run_times": {"this_property": ["Our DFT code, r²SCAN single point with Bader charges (8 atoms, 10×10×10 k-mesh, spin-polarised): 1.8 min on 4 vCPUs (AMD EPYC)."]}}